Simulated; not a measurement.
{"formula": "BaYSi2", "space_group": "Cmcm", "property": "electric field gradients and quadrupole couplings", "method": {"name": "r²SCAN", "program": "dft", "known_error": "These runs use the DFT code's usual PAW data, as the ground state did."}, "notes": ["The gradients are for atoms at rest. Vzz is the tensor's principal value of largest size. A coupling is the size of eQVzz/h, for the isotope's tabulated quadrupole moment Q (Stone, IAEA, INDC(NDS)-0833, 2021).", "The gradients are those of the magnetic state, whose order, uneven filling of the orbitals or slight distortion can give a site a gradient or an asymmetry that the structure's symmetry forbids. Where it makes a site's atoms differ, the largest is given. An NQR line leaves out the hyperfine field of that order, which would split it."], "caution": "Some of these results are doubtful; see the notes after them.", "structure": {"cell": {"a": 4.429, "b": 15.108, "c": 6.483}, "sites": [["Ba", "4c", 0, 0.2228, 0.25], ["Y", "4c", 0, 0.9574, 0.25], ["Si", "8f", 0, 0.4249, 0.5632]], "relaxed_in": "r²SCAN", "starting_structure": "a guess, made by putting other elements into another crystal's structure, and relaxing or resizing it with learned potentials"}, "values": {"sites": {"Ba": {"Vzz_1e21_V_per_m2": -11.4, "asymmetry": 0.46, "Vzz_axis": "along b", "isotope": "137Ba", "quadrupole_coupling_size_MHz": 65.3, "highest_NQR_line_MHz": 33.8}, "Y": {"Vzz_1e21_V_per_m2": 4.44, "asymmetry": 0.92}, "Si": {"Vzz_1e21_V_per_m2": 2.5, "asymmetry": 0.67}}}, "ground_state": {"method": "r²SCAN", "program": "dft", "energy_above_hull_meV_per_atom": 42, "magnetic_order": "antiferromagnetic"}, "notes_on_the_results": {"notes": ["At Y and Si, a coarser mesh of k-points may change the gradient by up to a quarter, or by 0.04 × 10²¹ V/m² where it is small.", "Where the asymmetry is near 1, Vzz's sign and axis say little.", "The remaining notes are on the crystal's structure and ground state.", "Only some starts reach its moments, and DFT often gives such a metal moments that the real one lacks, so this one's may not be real."]}, "run_times": {"this_property": ["r²SCAN single point with electric field gradients (16 atoms, 480 k-points, spin-polarised): 1.8 min on 16 vCPUs (Intel Xeon).", "r²SCAN single point with electric field gradients on a coarser k-mesh as a check (16 atoms, 240 k-points, spin-polarised): 54 s on 16 vCPUs (Intel Xeon).", "Together these used 43 vCPU-minutes."]}}